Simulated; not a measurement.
{"formula": "YCu8Ga4", "space_group": "I4/mmm", "property": "optical response and colour of a metal", "method": {"name": "r²SCAN", "program": "dft", "known_error": "In our tests on 21 metals, its reflectance near 633 nm missed the measured one by 4 percentage points in the median, but by 19 to 28 in copper, TiN and AuAl₂, and in an earlier test by 38 in VN."}, "notes": ["The spectrum is that of independent particles, without local fields or spin–orbit coupling. The free electrons' damping isn't calculated, but taken as 0.1 eV. The transitions between bands are smeared by 0.1 eV, and their lifetimes, which would smooth peaks and dips, are left out.", "A reflectance is a flat surface's at normal incidence, and the colour is that of its mirror reflection in daylight. They and ε are means over polarisations. The film is free-standing and has that mean ε, and the sunlight is AM1.5G. The sphere is far smaller than the wavelength, and a value for a range is a mean over photon energy.", "r²SCAN puts the filled d bands of Cu too high, so any transitions from them begin too low, in a true metal by some tenths of an eV.", "The lowest plasmon is taken as the first energy at which ε₁ rises through zero with an ε₂ under 2, or under 5 if that zero is sharp. The strongest peak of energy loss can lie far higher. Over 8 eV ε₁ often grazes zero, so the plasmon can be many eV wide, and another zero could have counted. Its energy hasn't been tested against measurement."], "values": {"unscreened_plasma_energy_of_free_electrons_eV": 4.92, "least_unscreened_plasma_energy_over_polarisations_eV": 4.67, "polarisation_of_plasmon_and_onset": "along c", "lowest_plasmon_eV": 14.19, "interband_onset_eV": null, "reflectance_percent": {"450 nm": 52, "550 nm": 61, "633 nm": 67, "650 nm": 69}, "permittivity_at_633_nm": {"ε1": -11, "ε2": 16}, "interband_ε2": {"0.5 eV": 103, "0.75 eV": 56, "1 eV": 46, "1.25 eV": 40, "1.5 eV": 27, "2 eV": 15, "3 eV": 11, "5 eV": 7.3}, "plasmonic_quality_−ε1/ε2_at_633_nm": 0.7, "colour_CIELAB": {"L*": 82, "a*": 0, "b*": 8, "C*": 8}, "sunlight_absorbed_by_an_opaque_piece_percent": 32, "daylight_through_a_10_nm_film_percent": 27, "width_of_hyperbolic_range_eV": 0.0, "absorption_of_a_small_sphere_in_water_um2_per_um3": {"400 to 700 nm": 19, "700 to 1350 nm": 3.7}, "mean_interband_ε2_from_800_to_2500_nm": 50}, "structure": {"cell": {"a": 8.488, "c": 4.986}, "sites": [["Y", "2a", 0, 0, 0], ["Cu", "8i", 0.3551, 0, 0], ["Cu", "8j", 0.2808, 0.5, 0], ["Ga", "8f", 0.25, 0.25, 0.25]], "relaxed_in": "r²SCAN", "starting_structure": "a calculated one from the Alexandria database"}, "ground_state": {"method": "r²SCAN", "program": "dft", "energy_above_hull_meV_per_atom": 61, "magnetic_order": "none"}, "notes_on_the_results": {"notes": ["The free electrons' plasma energy is 4.92 eV (4.7 across c and 5.4 along c). The plasmon is given for light polarised along c, where the crystal conducts best. With the transitions between bands, the lowest plasmon lies at 14.19 eV, where that polarisation's ε₁ rises through zero and ε₂, with the free electrons' part, is 0.86.", "For light polarised along c, the ε₂ of the transitions between bands is already over 1 at 0.3 eV, the lowest energy that is looked at, so no onset is given. A clear window, in which it stays under 1 just above the plasmon, is looked for only where the plasmon lies under 5 eV.", "At 633 nm, depending on the polarisation, it reflects 69% across c and 62% along c, a contrast of 7 points.", "The absorption of a small sphere of it in water has no strong, clear peak between 0.5 and 5 eV, but rises to 74 μm² per μm³ by 5 eV. The sphere's plasmon needs ε₁ near −3.5 and a small ε₂.", "From 2.99 eV to 3.12 eV, ε₁ is negative for one polarisation and positive for another. But to count as hyperbolic it has to be larger in size than ε₂ in both, and no such range is 0.05 eV wide. Within that stretch it comes nearest at 3.04 eV, where ε is 0.13 + 12i across c and −5.9 + 9.5i along c."]}, "run_times": {"this_property": ["r²SCAN single point with independent-particle optics (13 atoms, 320 k-points, 80-point k-mesh for the optics, 171 bands, k·p interpolation between the k-points): 2.6 min on 4 vCPUs (Intel Xeon)."]}}